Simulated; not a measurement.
{"series": "On NiCl₂(10-14), one Ni atom takes one CF₃COO after another", "what_changes": "their number", "about": "These values are gathered from the members' own records, and the series may have further members that aren't given here. A pair of members is compared in the methods that have both. The methods disagree on it if two put it in opposite orders, each by more than any stated margin, and it's otherwise too close to tell if one is within that margin. Signs are counted likewise. A percentage is null where the mean size is within the margin. Agreement between methods doesn't show that they're right.", "quantities": [{"quantity": "the energy to take up the last ligand from its acid, in eV", "methods_and_checks": ["A model of a step in thermal atomic layer etching. Materials and reagents are varied systematically, so this pair needn't be a known or workable etch. Each value is the energy of its equation's right side less the left, so a large positive one is a very unfavourable step. What isn't in square brackets is a gas. Each gas is the one written molecule, though some would condense or form dimers, as those of Al and Ga do strongly. Plane-wave PAW DFT, with no zero-point terms. Learned potentials proposed the structures, r²SCAN+rVV10 converged them, and any other method is a single point on those. RPBE has no dispersion term, so can put a state that dispersion binds, as it does a large adsorbed molecule, far too high. This sort missed our check against the temperatures at which chlorosilanes and TiCl₄ begin to etch fluoride powders, which tests only an order. Over 17 cases, the energy of an atom's whole removal from one flat face in r²SCAN+rVV10 put 28 of 38 like pairs (74%) in the measured order, where the mark was 75% and chance gives 50%. Those cases rest on seven slabs, and no other ligand or sort of surface was tested. With two or more ligands on the atom, one search alone can miss a far lower form. "], "members": [{"member": "1", "note": "[surface] + CF₃COOH → [Ni with 1 CF₃COO] + HCl.", "r²SCAN+rVV10": 0.26, "HSE06-D3(BJ)": 0.48, "rev-vdW-DF2": 0.45, "ωB97M-V": 0.26}, {"member": "2", "note": "[Ni with 1 CF₃COO] + CF₃COOH → [Ni with 2 CF₃COO] + HCl. With 2 CF₃COO, a form with a ligand on a neighbouring atom may lie lower.", "r²SCAN+rVV10": 0.17, "HSE06-D3(BJ)": 0.39, "rev-vdW-DF2": 0.33, "RPBE": 0.74, "ωB97M-V": 0.15}]}, {"quantity": "the energy for the atom to leave with its ligands, in eV", "methods_and_checks": ["A model of a step in thermal atomic layer etching. Materials and reagents are varied systematically, so this pair needn't be a known or workable etch. Each value is the energy of its equation's right side less the left, so a large positive one is a very unfavourable step. What isn't in square brackets is a gas. Each gas is the one written molecule, though some would condense or form dimers, as those of Al and Ga do strongly. Plane-wave PAW DFT, with no zero-point terms. Learned potentials proposed the structures, r²SCAN+rVV10 converged them, and any other method is a single point on those. RPBE has no dispersion term, so can put a state that dispersion binds, as it does a large adsorbed molecule, far too high. This sort missed our check against the temperatures at which chlorosilanes and TiCl₄ begin to etch fluoride powders, which tests only an order. Over 17 cases, the energy of an atom's whole removal from one flat face in r²SCAN+rVV10 put 28 of 38 like pairs (74%) in the measured order, where the mark was 75% and chance gives 50%. Those cases rest on seven slabs, and no other ligand or sort of surface was tested. With two or more ligands on the atom, one search alone can miss a far lower form. "], "members": [{"member": "1", "note": "[Ni with 1 CF₃COO] → [vacancy] + NiCl(CF₃COO).", "r²SCAN+rVV10": 3.42, "HSE06-D3(BJ)": 3.11, "rev-vdW-DF2": 2.76, "RPBE": 1.11, "ωB97M-V": 3.43}, {"member": "2", "note": "[Ni with 2 CF₃COO] → [vacancy] + Ni(CF₃COO)₂. With 2 CF₃COO, a form with a ligand on a neighbouring atom may lie lower. In r²SCAN+rVV10 another spin of Ni(CF₃COO)₂ lies within 0.3 eV, which the other methods didn't calculate and may prefer.", "r²SCAN+rVV10": 3.33, "HSE06-D3(BJ)": 2.88, "rev-vdW-DF2": 2.65, "RPBE": 0.67, "ωB97M-V": 3.37}], "agreement": {"margin": 0.03, "all methods but RPBE": {"on_each_member's_sign": {"agree": 2, "disagree": 0}, "on_each_pair's_order": {"agree": 1, "disagree": 0}}, "all methods": {"on_each_member's_sign": {"agree": 2, "disagree": 0}, "on_each_pair's_order": {"agree": 1, "disagree": 0}}, "HSE06-D3(BJ) against r²SCAN+rVV10": {"on_each_member's_sign": {"agree": 2, "disagree": 0}, "on_each_pair's_order": {"agree": 1, "disagree": 0}, "mean_difference": -0.38, "mean_absolute_difference_as_percent_of_the_mean_size": 11.3, "mean_absolute_difference_in_changes_between_members_as_percent_of_their_mean_size": 155.6}, "rev-vdW-DF2 against r²SCAN+rVV10": {"on_each_member's_sign": {"agree": 2, "disagree": 0}, "on_each_pair's_order": {"agree": 1, "disagree": 0}, "mean_difference": -0.67, "mean_absolute_difference_as_percent_of_the_mean_size": 19.9, "mean_absolute_difference_in_changes_between_members_as_percent_of_their_mean_size": 22.2}, "ωB97M-V against r²SCAN+rVV10": {"on_each_member's_sign": {"agree": 2, "disagree": 0}, "on_each_pair's_order": {"agree": 1, "disagree": 0}, "mean_difference": 0.025, "mean_absolute_difference_as_percent_of_the_mean_size": 0.7, "mean_absolute_difference_in_changes_between_members_as_percent_of_their_mean_size": 33.3}, "RPBE against r²SCAN+rVV10": {"on_each_member's_sign": {"agree": 2, "disagree": 0}, "on_each_pair's_order": {"agree": 1, "disagree": 0}, "mean_difference": -2.48, "mean_absolute_difference_as_percent_of_the_mean_size": 73.6, "mean_absolute_difference_in_changes_between_members_as_percent_of_their_mean_size": 388.9}}}, {"quantity": "the energy of the whole removal from this site, in eV", "methods_and_checks": ["A model of a step in thermal atomic layer etching. Materials and reagents are varied systematically, so this pair needn't be a known or workable etch. Each value is the energy of its equation's right side less the left, so a large positive one is a very unfavourable step. What isn't in square brackets is a gas. Each gas is the one written molecule, though some would condense or form dimers, as those of Al and Ga do strongly. Plane-wave PAW DFT, with no zero-point terms. Learned potentials proposed the structures, r²SCAN+rVV10 converged them, and any other method is a single point on those. RPBE has no dispersion term, so can put a state that dispersion binds, as it does a large adsorbed molecule, far too high. This sort missed our check against the temperatures at which chlorosilanes and TiCl₄ begin to etch fluoride powders, which tests only an order. Over 17 cases, the energy of an atom's whole removal from one flat face in r²SCAN+rVV10 put 28 of 38 like pairs (74%) in the measured order, where the mark was 75% and chance gives 50%. Those cases rest on seven slabs, and no other ligand or sort of surface was tested. With two or more ligands on the atom, one search alone can miss a far lower form. "], "members": [{"member": "1", "note": "[surface] + CF₃COOH → [vacancy] + NiCl(CF₃COO) + HCl.", "r²SCAN+rVV10": 3.68, "HSE06-D3(BJ)": 3.59, "rev-vdW-DF2": 3.2, "RPBE": 1.89, "ωB97M-V": 3.69}, {"member": "2", "note": "[surface] + 2 CF₃COOH → [vacancy] + Ni(CF₃COO)₂ + 2 HCl. In r²SCAN+rVV10 another spin of Ni(CF₃COO)₂ lies within 0.3 eV, which the other methods didn't calculate and may prefer.", "r²SCAN+rVV10": 3.77, "HSE06-D3(BJ)": 3.75, "rev-vdW-DF2": 3.43, "RPBE": 2.19, "ωB97M-V": 3.79}], "agreement": {"margin": 0.03, "all methods but RPBE": {"on_each_member's_sign": {"agree": 2, "disagree": 0}, "on_each_pair's_order": {"agree": 1, "disagree": 0}}, "all methods": {"on_each_member's_sign": {"agree": 2, "disagree": 0}, "on_each_pair's_order": {"agree": 1, "disagree": 0}}, "HSE06-D3(BJ) against r²SCAN+rVV10": {"on_each_member's_sign": {"agree": 2, "disagree": 0}, "on_each_pair's_order": {"agree": 1, "disagree": 0}, "mean_difference": -0.055, "mean_absolute_difference_as_percent_of_the_mean_size": 1.5, "mean_absolute_difference_in_changes_between_members_as_percent_of_their_mean_size": 77.8}, "rev-vdW-DF2 against r²SCAN+rVV10": {"on_each_member's_sign": {"agree": 2, "disagree": 0}, "on_each_pair's_order": {"agree": 1, "disagree": 0}, "mean_difference": -0.41, "mean_absolute_difference_as_percent_of_the_mean_size": 11.0, "mean_absolute_difference_in_changes_between_members_as_percent_of_their_mean_size": 155.6}, "ωB97M-V against r²SCAN+rVV10": {"on_each_member's_sign": {"agree": 2, "disagree": 0}, "on_each_pair's_order": {"agree": 1, "disagree": 0}, "mean_difference": 0.015, "mean_absolute_difference_as_percent_of_the_mean_size": 0.4, "mean_absolute_difference_in_changes_between_members_as_percent_of_their_mean_size": 11.1}, "RPBE against r²SCAN+rVV10": {"on_each_member's_sign": {"agree": 2, "disagree": 0}, "on_each_pair's_order": {"agree": 1, "disagree": 0}, "mean_difference": -1.69, "mean_absolute_difference_as_percent_of_the_mean_size": 45.2, "mean_absolute_difference_in_changes_between_members_as_percent_of_their_mean_size": 233.3}}}, {"quantity": "the energy of the whole removal from the bulk crystal, in eV", "methods_and_checks": ["A model of a step in thermal atomic layer etching. Materials and reagents are varied systematically, so this pair needn't be a known or workable etch. Each value is the energy of its equation's right side less the left, so a large positive one is a very unfavourable step. What isn't in square brackets is a gas. Each gas is the one written molecule, though some would condense or form dimers, as those of Al and Ga do strongly. Plane-wave PAW DFT, with no zero-point terms. Learned potentials proposed the structures, r²SCAN+rVV10 converged them, and any other method is a single point on those. RPBE has no dispersion term, so can put a state that dispersion binds, as it does a large adsorbed molecule, far too high. This sort missed our check against the temperatures at which chlorosilanes and TiCl₄ begin to etch fluoride powders, which tests only an order. Over 17 cases, the energy of an atom's whole removal from one flat face in r²SCAN+rVV10 put 28 of 38 like pairs (74%) in the measured order, where the mark was 75% and chance gives 50%. Those cases rest on seven slabs, and no other ligand or sort of surface was tested. With two or more ligands on the atom, one search alone can miss a far lower form. "], "members": [{"member": "1", "note": "[Ni's share of the crystal] + CF₃COOH → NiCl(CF₃COO) + HCl.", "r²SCAN+rVV10": 2.87, "HSE06-D3(BJ)": 2.85, "rev-vdW-DF2": 2.48, "RPBE": 1.39, "ωB97M-V": 2.85}, {"member": "2", "note": "[Ni's share of the crystal] + 2 CF₃COOH → Ni(CF₃COO)₂ + 2 HCl. In r²SCAN+rVV10 another spin of Ni(CF₃COO)₂ lies within 0.3 eV, which the other methods didn't calculate and may prefer.", "r²SCAN+rVV10": 2.96, "HSE06-D3(BJ)": 3.01, "rev-vdW-DF2": 2.71, "RPBE": 1.69, "ωB97M-V": 2.94}], "agreement": {"margin": 0.03, "all methods but RPBE": {"on_each_member's_sign": {"agree": 2, "disagree": 0}, "on_each_pair's_order": {"agree": 1, "disagree": 0}}, "all methods": {"on_each_member's_sign": {"agree": 2, "disagree": 0}, "on_each_pair's_order": {"agree": 1, "disagree": 0}}, "HSE06-D3(BJ) against r²SCAN+rVV10": {"on_each_member's_sign": {"agree": 2, "disagree": 0}, "on_each_pair's_order": {"agree": 1, "disagree": 0}, "mean_difference": 0.015, "mean_absolute_difference_as_percent_of_the_mean_size": 1.2, "mean_absolute_difference_in_changes_between_members_as_percent_of_their_mean_size": 77.8}, "rev-vdW-DF2 against r²SCAN+rVV10": {"on_each_member's_sign": {"agree": 2, "disagree": 0}, "on_each_pair's_order": {"agree": 1, "disagree": 0}, "mean_difference": -0.32, "mean_absolute_difference_as_percent_of_the_mean_size": 11.0, "mean_absolute_difference_in_changes_between_members_as_percent_of_their_mean_size": 155.6}, "ωB97M-V against r²SCAN+rVV10": {"on_each_member's_sign": {"agree": 2, "disagree": 0}, "on_each_pair's_order": {"agree": 1, "disagree": 0}, "mean_difference": -0.02, "mean_absolute_difference_as_percent_of_the_mean_size": 0.7, "mean_absolute_difference_in_changes_between_members_as_percent_of_their_mean_size": 0.0}, "RPBE against r²SCAN+rVV10": {"on_each_member's_sign": {"agree": 2, "disagree": 0}, "on_each_pair's_order": {"agree": 1, "disagree": 0}, "mean_difference": -1.38, "mean_absolute_difference_as_percent_of_the_mean_size": 47.2, "mean_absolute_difference_in_changes_between_members_as_percent_of_their_mean_size": 233.3}}}]}